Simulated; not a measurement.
{"capacitor": "A film of polar (Pca2₁) Hf₀.₅Zr₀.₅O₂ (111), 6 cation planes thick, at the polar bulk's lattice, between Ru(0001) electrodes, with Sc in place of all the outermost cations and 1/2 O removed for each outermost cation at the top face", "model": "It's a periodic stack at 0 K, which starts as one domain with abrupt, coherent interfaces, though the search may move their outermost anions. One slab of the electrode joins the film's top to the next image's bottom, which shorts the capacitor. The cell's area is 45.3 Å², each plane has 4 of the film's cations, and the electrodes are strained onto it. The alloy is one ordered arrangement, with the same composition in every layer, so its gap can differ from a random alloy's. Unless a change is named, the film starts stoichiometric, with each face ending in a whole plane of O, one for each outermost cation. Its polar axis is at about 55° to its normal. Polarisation is counted from the cubic fluorite's, with every O kept between its two planes of cations.", "method": "Plane-wave PAW DFT in VASP 6.6.1 at 520 eV, with 4 irreducible k-points, Gaussian smearing of 0.15 eV and no spin. For each face the learned potential PET-MAD proposed structures, from a basin-hopping search of the registry and the outermost atoms' places, at one orientation of the electrode. Where it found several low ones, they were ranked by three DFT steps each, in a film of 4 cation planes whose middle was held as in the bulk. The whole stack's atoms and its third cell vector were then relaxed in r²SCAN+rVV10, with PET-MAD proposing the steps. Every other method is a single point on that structure. A barrier is the distance from the Fermi level to the film's band edge, extrapolated to its outermost cations along the straight line of the electrostatic potential at its middle's atoms, whose slope is the field. In a polar (001) fluorite that line is fitted with a tail from each face, which falls to 31% a plane, so its field is the one that the middle would have without the faces' distortions. r²SCAN+rVV10's edges are those of a crystal that repeats the film's middle, on a Γ-centred mesh and without spin–orbit coupling. Each other method's edges are those, moved by its difference from r²SCAN+rVV10 in the bulk. r²SCAN+rVV10, PBEsol, LDA and RPBE, whose gaps are too small, are each self-consistent in the whole stack, as is TASK, whose gap is wider. The values with HSE06's edges keep r²SCAN+rVV10's potential and Fermi level in the stack. The polarisation is the Berry phase of the crystal that repeats the middle, and the displacement field adds the electrons' response to the film's field, by PBEsol's optical permittivity. A layer's offset is null where it lacks a fifth or more of the bulk's anions. A contact is a pair within 1.2 times the sum of its covalent radii, and isn't a bond where anions lie between two metals.", "known_errors": "These ideal interfaces miss our marks against measured ones, which are rough, oxidised and full of defects. Our 52 barriers with HSE06's edges are a mean of 0.6 eV (28%) off, counting three that we couldn't calculate as wholly wrong, and their changes between electrodes 0.47 eV (94%), with 71% of signs right. In GaN the Fermi level always came out too near the valence band, by up to 1.2 eV. In our own tests, HSE06 in the whole stack differed from its edges alone by a mean of 0.15 eV, and by up to 0.7 (25%). An electrode twice as thick moved two stacks' barriers by up to 0.07 eV (3%), and Quantum ESPRESSO matched VASP's PBEsol barriers to a mean of 0.01 eV (under 1%). The barriers' changes on switching also miss our mark. Eight are a mean of 0.7 eV (130%) from measured ones, which is worse than guessing no change. SrRuO₃'s screening length on BaTiO₃ is 2.1 and 3.4 times two measured ones. An electrode twice as thick moved two stacks' changes by 0.05 eV (14 and 10%). The four built-in voltages that we checked against measurements were a mean of 1.3 V (about 190%) off, and two had the wrong sign. These energies have no measured values to be checked against. Faces of nearly the same energy can have very different barriers, and the search can miss a lower one. Between HfO₂, Hf₀.₅Zr₀.₅O₂ and ZrO₂ on one electrode, beyond the usual shift between those films, 30% of the barriers differed by over 0.25 eV (14% of their mean), and the worst by 2.5 eV, which can reverse the change on switching. So such a difference may come from the face that was found, and not from the film or electrode.", "numerical_checks": {"polarised_upwards": "The relaxation took 4 DFT points, and left a largest force of 0.019 eV/Å. A single point with spin ended with no moment over 0.05 µB. A finer k-mesh moves PBEsol's barriers by up to 0.004 eV (0.1% of its gap), and the voltage across the film from 0.315 to 0.308 V (by 2%).", "polarised_downwards": "The relaxation took 5 DFT points, and left a largest force of 0.015 eV/Å. A single point with spin ended with no moment over 0.05 µB. A finer k-mesh moves PBEsol's barriers by up to 0.005 eV (0.1% of its gap), and the voltage across the film from 0.193 to 0.192 V (by 0%)."}, "the_film's_bulk": {"lattice": "stress-free", "atoms_in_its_cell": 12, "that_cell's_r²SCAN+rVV10_edges_A": [5.245, 5.035, 5.057], "angles_deg": [90.0, 90.0, 90.0], "gaps_eV": {"r²SCAN+rVV10": 4.59, "PBEsol": 4.03, "LDA": 3.97, "RPBE": 4.14, "TASK": 5.33, "HSE06": 5.75}, "the_polar_phase's_r²SCAN+rVV10_polarisation_across_the_film_uC_per_cm2": 31.9, "its_PBEsol_optical_permittivity": 5.31}, "the_electrodes": {"crystal": "hcp Ru", "face": "Ru(0001)", "r²SCAN+rVV10_bulk_a_b_c_A": [2.699, 2.699, 4.255], "principal_strains_to_fit_the_film_percent": [2.6, -0.1], "atomic_planes": 6, "atoms_in_its_first_plane": {"Ru": 7}}, "on_switching": {"about": "Each polarity has its own lowest interfaces, so these include any change in their bonding or registry, which a real electrode may not follow. The effective screening length is ε₀ times the barrier's change over the displacement field's, and is negative where that bonding outweighs the imperfect screening.", "the_bottom_electrode": {"electron_barrier_with_the_polarisation_pointing_away_less_towards_it_eV": {"r²SCAN+rVV10": -0.18, "PBEsol": -0.16, "LDA": -0.15, "RPBE": -0.16, "TASK": -0.2, "the_methods_agree_in_sign": "yes", "PBEsol_on_a_finer_k-mesh": -0.16}, "r²SCAN+rVV10_effective_screening_length_A": -0.025}, "the_top_electrode": {"electron_barrier_with_the_polarisation_pointing_away_less_towards_it_eV": {"r²SCAN+rVV10": 0.06, "PBEsol": 0.04, "LDA": 0.05, "RPBE": 0.04, "TASK": 0.05, "the_methods_agree_in_sign": "too close to tell", "PBEsol_on_a_finer_k-mesh": 0.05}, "r²SCAN+rVV10_effective_screening_length_A": 0.008}, "built-in_voltage_as_the_top's_electron_barrier_less_the_bottom's_interpolated_to_no_displacement_field_V": {"r²SCAN+rVV10": 0.25, "PBEsol": 0.25, "LDA": 0.24, "RPBE": 0.25, "TASK": 0.25, "the_methods_agree_in_sign": "yes"}, "mean_of_the_two_electron_barriers_upwards_less_downwards_eV": {"r²SCAN+rVV10": -0.12, "PBEsol": -0.1, "LDA": -0.1, "RPBE": -0.1, "TASK": -0.12, "the_methods_agree_in_sign": "yes"}, "energy_polarised_upwards_less_downwards_J_per_m2": {"r²SCAN+rVV10": -0.13, "PBEsol": -0.08, "LDA": -0.08, "RPBE": -0.09, "the_methods_agree_in_sign": "yes", "PBEsol_on_a_finer_k-mesh": -0.08}, "r²SCAN+rVV10_voltage_on_the_top_electrode_that_would_make_both_equally_stable_to_first_order_V": 0.19}, "what_the_change_does": {"about": "These are against the same capacitor with no change. The changed face was searched afresh, so they include any change in its reconstruction or registry, which can outweigh a small change's own effect.", "without_the_change": "It stays polar, with 109% of the bulk's polarisation across its middle.", "polarised_upwards": {"outcome": "It stays polar, with 112% of the bulk's polarisation across its middle.", "shift_of_the_top's_electron_barrier_eV": {"r²SCAN+rVV10": 0.1, "PBEsol": 0.12, "LDA": 0.1, "RPBE": 0.12, "TASK": 0.1, "the_methods_agree_in_sign": "yes"}}, "polarised_downwards": {"outcome": "It stays polar, with 93% of the bulk's polarisation across its middle.", "shift_of_the_top's_electron_barrier_eV": {"r²SCAN+rVV10": 0.36, "PBEsol": 0.34, "LDA": 0.33, "RPBE": 0.35, "TASK": 0.36, "the_methods_agree_in_sign": "yes"}}}, "polarised_upwards": {"outcome": "It stays polar, with 112% of the bulk's polarisation across its middle.", "between_the_outermost_cation_planes_A": 14.6, "barriers_at_the_bottom_and_top_eV": {"HSE06's edges on r²SCAN+rVV10's line-up": {"for_electrons": [2.23, 2.54], "for_holes": [3.49, 3.17]}, "r²SCAN+rVV10": {"for_electrons": [1.8, 2.12], "for_holes": [2.75, 2.44]}, "PBEsol": {"for_electrons": [1.55, 1.86], "for_holes": [2.44, 2.13]}, "LDA": {"for_electrons": [1.49, 1.78], "for_holes": [2.45, 2.16]}, "RPBE": {"for_electrons": [1.61, 1.93], "for_holes": [2.49, 2.17]}, "TASK": {"for_electrons": [2.16, 2.5], "for_holes": [3.13, 2.79]}, "PBEsol_on_a_finer_k-mesh": {"for_electrons": [1.55, 1.86], "for_holes": [2.44, 2.13]}}, "upward_field_in_the_film_MV_per_cm": {"r²SCAN+rVV10": 2.2, "PBEsol": 2.2, "LDA": 2.0, "RPBE": 2.2, "TASK": 2.3}, "r²SCAN+rVV10_in_the_middle": {"upward_polarisation_of_its_structure_at_no_field_uC_per_cm2": 35.7, "upward_displacement_field_uC_per_cm2": 36.7, "strain_across_the_film_percent": 0.1}, "r²SCAN+rVV10_cation_planes_from_the_bottom": {"height_A": [0.0, 2.96, 5.92, 8.87, 11.83, 14.6], "cations'_offset_above_their_layer's_anions_A": [0.16, 0.19, 0.18, 0.18, 0.18, null], "that_offset_in_the_bulk_A": [0.17, 0.17, 0.17, 0.17, 0.17, 0.17], "states_at_the_Fermi_level_per_eV_and_cation": [0.093, 0.0054, 0.00026, 0.0002, 0.0049, 0.068], "cations'_mean_Bader_charge_e": [2.57, 2.67, 2.67, 2.67, 2.67, 2.0]}, "r²SCAN+rVV10_interfaces": {"bottom": {"outermost_cations_to_the_electrode's_first_plane_A": 2.89, "that_plane's_buckling_A": 0.15, "outermost_non-metals'_heights_beyond_those_cations_A": {"O": [0.73, 0.78, 0.84, 0.98]}, "contacts_from_the_film_to_the_electrode": [{"pair": "O–Ru", "per_nm2": 11.0, "shortest_and_mean_A": [1.98, 2.18]}, {"pair": "Zr–Ru", "per_nm2": 17.7, "shortest_and_mean_A": [2.96, 3.45]}, {"pair": "Hf–Ru", "per_nm2": 15.5, "shortest_and_mean_A": [3.0, 3.43]}], "Bader_charge_of_the_electrode's_nearer_half_e_per_nm2": 1.35, "outermost_non-metals'_mean_Bader_charges_e": {"O": -1.24}, "search": "Of 192 structures relaxed on PET-MAD, no other was distinct and low enough to try in DFT."}, "top": {"outermost_cations_to_the_electrode's_first_plane_A": 2.68, "that_plane's_buckling_A": 0.15, "outermost_non-metals'_heights_beyond_those_cations_A": {"O": [0.46, 0.93]}, "contacts_from_the_film_to_the_electrode": [{"pair": "O–Ru", "per_nm2": 6.6, "shortest_and_mean_A": [2.13, 2.18]}, {"pair": "Sc–Ru", "per_nm2": 28.7, "shortest_and_mean_A": [2.86, 3.2]}], "Bader_charge_of_the_electrode's_nearer_half_e_per_nm2": -1.4, "outermost_non-metals'_mean_Bader_charges_e": {"O": -1.26}, "search": "PET-MAD relaxed 192 structures, and DFT tried 4. In J/m² over the chosen one they had 0.00, 0.01, 0.09, 0.15 in r²SCAN+rVV10, roughly, and 0.00, 0.06, 0.11, 0.16 on PET-MAD."}}, "r²SCAN+rVV10_structure": {"formula": "O46Hf10Zr10Sc4Ru42", "cell_A": [[-3.486, 6.227, 0.0], [-7.27, 0.0, 0.0], [0.339, -0.2, 30.598]], "only_these_atoms_are_printed": "those from 0.7 Å inside the outermost cations' planes to 3.7 Å outside", "atoms_x_y_z_A": "Ru -7.83 4.71 -2.95; Ru -5.79 2.95 -2.95; Ru -3.78 1.15 -2.93; Ru -6.31 0.38 -2.90; Ru -1.16 2.00 -2.88; Ru -3.25 3.84 -2.83; Ru -5.31 5.59 -2.80; O -7.82 4.46 -0.98; O -1.08 1.63 -0.84; O -5.65 1.07 -0.78; O -3.29 4.19 -0.73; O -5.46 5.35 -0.43; Hf -3.54 6.20 -0.10; Zr -5.20 3.19 -0.07; Zr -7.35 6.21 -0.03; Hf -8.95 3.24 0.20; O -3.52 2.01 0.53; O -5.03 5.34 14.11; Sc -6.79 4.30 14.51; Sc -3.13 4.42 14.56; Sc -4.97 1.36 14.62; Sc -1.04 1.29 14.71; O -8.65 3.40 15.06; O -6.70 0.18 15.53; Ru -8.59 3.37 17.19; Ru -3.98 2.45 17.27; Ru -6.51 1.53 17.28; Ru -5.92 4.26 17.29; Ru -3.38 5.22 17.31; Ru -7.92 6.06 17.32; Ru -2.00 0.67 17.33"}}, "polarised_downwards": {"outcome": "It stays polar, with 93% of the bulk's polarisation across its middle.", "between_the_outermost_cation_planes_A": 14.59, "barriers_at_the_bottom_and_top_eV": {"HSE06's edges on r²SCAN+rVV10's line-up": {"for_electrons": [2.41, 2.6], "for_holes": [3.3, 3.11]}, "r²SCAN+rVV10": {"for_electrons": [1.99, 2.18], "for_holes": [2.57, 2.38]}, "PBEsol": {"for_electrons": [1.71, 1.9], "for_holes": [2.28, 2.09]}, "LDA": {"for_electrons": [1.64, 1.83], "for_holes": [2.29, 2.1]}, "RPBE": {"for_electrons": [1.77, 1.97], "for_holes": [2.33, 2.13]}, "TASK": {"for_electrons": [2.36, 2.55], "for_holes": [2.93, 2.74]}, "PBEsol_on_a_finer_k-mesh": {"for_electrons": [1.71, 1.9], "for_holes": [2.27, 2.08]}}, "upward_field_in_the_film_MV_per_cm": {"r²SCAN+rVV10": 1.3, "PBEsol": 1.3, "LDA": 1.3, "RPBE": 1.4, "TASK": 1.3}, "r²SCAN+rVV10_in_the_middle": {"upward_polarisation_of_its_structure_at_no_field_uC_per_cm2": -29.7, "upward_displacement_field_uC_per_cm2": -29.1, "strain_across_the_film_percent": 0.0}, "r²SCAN+rVV10_cation_planes_from_the_bottom": {"height_A": [0.0, 2.93, 5.88, 8.83, 11.79, 14.59], "cations'_offset_above_their_layer's_anions_A": [-0.21, -0.16, -0.17, -0.16, -0.15, null], "that_offset_in_the_bulk_A": [-0.17, -0.17, -0.17, -0.17, -0.17, -0.17], "states_at_the_Fermi_level_per_eV_and_cation": [0.11, 0.0056, 0.00029, 0.00014, 0.0031, 0.039], "nearest_phase_of_each_layer": ["polar downwards, but distorted", "polar downwards", "polar downwards", "polar downwards", "polar downwards", null], "cations'_mean_Bader_charge_e": [2.53, 2.67, 2.67, 2.67, 2.67, 2.02]}, "r²SCAN+rVV10_interfaces": {"bottom": {"outermost_cations_to_the_electrode's_first_plane_A": 2.82, "that_plane's_buckling_A": 0.16, "outermost_non-metals'_heights_beyond_those_cations_A": {"O": [-0.27, 0.66, 0.76, 0.81]}, "contacts_from_the_film_to_the_electrode": [{"pair": "O–Ru", "per_nm2": 6.6, "shortest_and_mean_A": [2.04, 2.09]}, {"pair": "Zr–Ru", "per_nm2": 17.7, "shortest_and_mean_A": [2.97, 3.41]}, {"pair": "Hf–Ru", "per_nm2": 13.3, "shortest_and_mean_A": [3.01, 3.31]}], "Bader_charge_of_the_electrode's_nearer_half_e_per_nm2": -0.66, "outermost_non-metals'_mean_Bader_charges_e": {"O": -1.27}, "search": "PET-MAD relaxed 192 structures, and DFT tried 4. In J/m² over the chosen one they had 0.00, 0.05, 0.06, 0.30 in r²SCAN+rVV10, roughly, and 0.00, 0.02, 0.09, 0.31 on PET-MAD."}, "top": {"outermost_cations_to_the_electrode's_first_plane_A": 2.79, "that_plane's_buckling_A": 0.14, "outermost_non-metals'_heights_beyond_those_cations_A": {"O": [0.78, 1.15]}, "contacts_from_the_film_to_the_electrode": [{"pair": "O–Ru", "per_nm2": 11.0, "shortest_and_mean_A": [2.04, 2.18]}, {"pair": "Sc–Ru", "per_nm2": 30.9, "shortest_and_mean_A": [2.87, 3.34]}], "the_film_is_reconstructed_here": "Its atoms under the outermost cations lie up to 0.8 Å from the bulk's sites.", "Bader_charge_of_the_electrode's_nearer_half_e_per_nm2": 0.61, "outermost_non-metals'_mean_Bader_charges_e": {"O": -1.22}, "search": "PET-MAD relaxed 192 structures, and DFT tried 4. In J/m² over the chosen one they had 0.04, 0.01, 0.00, 0.05 in r²SCAN+rVV10, roughly, and -0.03, -0.01, 0.00, 0.05 on PET-MAD."}}, "r²SCAN+rVV10_structure": {"formula": "O46Sc4Hf10Zr10Ru42", "cell_A": [[-3.486, 6.227, 0.0], [-7.27, 0.0, 0.0], [2.891, 1.712, 30.62]], "only_these_atoms_are_printed": "those from 0.7 Å inside the outermost cations' planes to 3.7 Å outside", "atoms_x_y_z_A": "Ru -8.26 2.17 -2.88; Ru -6.18 0.41 -2.86; Ru -5.59 3.02 -2.83; Ru -2.97 3.92 -2.83; Ru -3.53 1.31 -2.81; Ru -7.71 4.85 -2.79; Ru -4.91 5.82 -2.72; O -5.81 2.83 -0.81; O -7.88 4.55 -0.76; O -4.32 6.09 -0.66; Hf -5.96 4.85 -0.08; Zr -9.78 4.92 -0.06; Zr -7.61 1.95 0.00; Hf -4.12 1.96 0.14; O -2.22 2.70 0.27; O -5.82 0.72 0.55; O -1.99 0.90 13.90; O -3.70 3.70 14.01; O -7.58 4.07 14.17; Sc -1.88 2.85 14.49; Sc -7.13 6.03 14.58; Sc -5.62 3.02 14.62; Sc -3.92 5.96 14.66; O -4.69 1.32 15.27; O -5.54 4.99 15.37; O -7.42 1.64 15.74; Ru -4.39 1.01 17.31; Ru -5.76 5.34 17.36; Ru -1.67 1.88 17.37; Ru -8.50 4.52 17.38; Ru -3.68 3.65 17.38; Ru -6.95 0.11 17.41; Ru -6.48 2.69 17.45"}}, "run_times": ["r²SCAN+rVV10 relaxation of the film's bulk crystal in VASP (12 atoms): 830 s on 32 vCPUs (AMD EPYC).", "r²SCAN+rVV10, PBEsol, LDA, RPBE, TASK band edges of the film's bulk crystal in VASP (12 atoms): 117 s on 32 vCPUs (AMD EPYC).", "HSE06 band edges of the film's bulk crystal in VASP (12 atoms): 3,415 s on 32 vCPUs (AMD EPYC).", "r²SCAN+rVV10 Berry phases and PBEsol optical permittivity of the film's bulk crystal in VASP (12 atoms): 938 s on 32 vCPUs (AMD EPYC).", "r²SCAN+rVV10 relaxation of an electrode's bulk crystal in VASP (2 atoms): 217 s on 16 vCPUs (AMD EPYC).", "search for an interface's structure with the learned potential PET-MAD, 4 runs (76 to 78 atoms): 348 to 415 s each on 32 vCPUs (AMD EPYC).", "first relaxation of a capacitor with the learned potential PET-MAD, 15 runs (88 to 114 atoms): 11 to 27 s each on 8 vCPUs (AMD EPYC, Intel Xeon).", "r²SCAN+rVV10 relaxation of a capacitor in VASP, with steps from PET-MAD, 15 runs (88 to 114 atoms): 1,007 to 3,622 s each on 32 vCPUs (AMD EPYC, Intel Xeon).", "r²SCAN+rVV10 single point of a capacitor in VASP, with Bader charges by critic2, 3 runs (112 to 114 atoms): 701 to 1,721 s each on 32 vCPUs (AMD EPYC, Intel Xeon).", "PBEsol, LDA, RPBE single points of a capacitor in VASP, 3 runs (112 to 114 atoms): 815 to 1,444 s each on 32 vCPUs (AMD EPYC).", "PBEsol single point of a capacitor in VASP, 3 runs (112 to 114 atoms): 1,414 to 2,038 s each on 32 vCPUs (AMD EPYC).", "r²SCAN+rVV10 single point of a capacitor with spin in VASP, 3 runs (112 to 114 atoms): 1,820 to 2,747 s each on 32 vCPUs (AMD EPYC, Intel Xeon).", "TASK single point of a capacitor in VASP, 3 runs (112 to 114 atoms): 727 to 1,317 s each on 32 vCPUs (AMD EPYC, Intel Xeon).", "r²SCAN+rVV10 band edges and Berry phase of a crystal that repeats the film's middle in VASP, 3 runs (12 atoms): 73 to 106 s each on 32 vCPUs (AMD EPYC)."]}